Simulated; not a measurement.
{"formula": "Sr2Ag7Al3", "space_group": "P2/m", "property": "plasma frequency and Fermi velocity", "method": {"name": "r²SCAN", "program": "The DFT code and BoltzTraP2 26.3.1", "known_error": "In our tests on 28 metals, its plasma frequencies missed the measured ones by 13% in the median and were mostly too high, most of all in the magnets Fe and FeSn, at 1.7 and 2.6 times the measured."}, "notes": ["BoltzTraP2 interpolated the bands from 4650 irreducible k-points. The sums over the Fermi surface are at 300 K, without spin–orbit coupling. The plasma frequency is Drude's, unscreened. All electrons are taken to have one mean free path λ, which isn't calculated. Correlations that make electrons heavier are left out."], "structure": {"cell": {"a": 5.812, "b": 4.522, "c": 9.523, "beta": 91.34}, "sites": [["Sr", "2m", 0.2358, 0, 0.7512], ["Ag", "1b", 0, 0.5, 0], ["Ag", "1e", 0.5, 0.5, 0], ["Ag", "1f", 0, 0.5, 0.5], ["Ag", "2m", 0.2549, 0, 0.098], ["Ag", "2m", 0.283, 0, 0.4092], ["Al", "1h", 0.5, 0.5, 0.5], ["Al", "2n", 0.2523, 0.5, 0.2504]], "relaxed_in": "r²SCAN", "starting_structure": "a calculated one, made by putting other elements into a structure from the Materials Project or the Crystallography Open Database and relaxing it with the learned potential PET-OMat"}, "values": {"plasma_frequency_eV": 5.42, "rms_fermi_velocity_1e5_m_per_s": 7.53, "resistivity_times_mean_free_path_1e-16_ohm_m2": 13.7, "lowest_plasma_frequency_eV": 4.29, "highest_plasma_frequency_eV": 6.09, "resistivity_times_mean_free_path_along_best_axis_1e-16_ohm_m2": 11.5, "resistivity_times_mean_free_path_along_worst_axis_1e-16_ohm_m2": 19.0}, "ground_state": {"method": "r²SCAN", "program": "dft", "energy_above_hull_meV_per_atom": 13, "magnetic_order": "none"}, "notes_on_the_results": {"notes": ["The plasma frequency is 6.09 eV along b, 5.71 at 9° from the normal to the ab plane and 4.29 at 9° from a, with a root mean square of 5.42. On their own k-mesh, these sums have 0.41 states per eV and atom at the Fermi level.", "The resistivity times λ is 11.5 × 10⁻¹⁶ Ω m² along b, 12.6 at 11° from the normal to the ab plane and 19.0 at 11° from a, with a harmonic mean of 13.7."]}, "run_times": {"this_property": ["r²SCAN single point with band energies, 15 runs (12 atoms, 180 k-points): from 11 s (bands at 90 k-points) to 37 s (bands at 850 k-points) on 16 vCPUs (AMD EPYC), summing to 6.8 min.", "BoltzTraP2, band interpolation and Boltzmann transport, 4 runs (12 atoms, 7 bands): from 11 s (90 irreducible k-points) to 29 s (1,700 irreducible k-points) on 4 vCPUs (AMD EPYC), summing to 73 s.", "BoltzTraP2, band interpolation and Boltzmann transport (12 atoms, 7 bands, 4,650 irreducible k-points): 50 s on 32 vCPUs (AMD EPYC).", "Together these used 2.3 vCPU-hours."]}}